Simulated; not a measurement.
{"formula": "Sr6PdAu", "space_group": "R-3", "property": "Bader charges", "method": {"name": "r²SCAN, with Bader's analysis of the density", "program": "our DFT code", "known_error": "In our tests on over 100 crystals, our DFT code's and VASP's mean charges of an element differed by 0.01 e in the median, and by about 0.3 e at most, in perchlorates, where our DFT code's match a calculation with all the electrons."}, "notes": ["A Bader charge is not an oxidation state: in a salt it's usually smaller, and in an alloy it also counts how the atoms share the space.", "Our own script averages the atoms' charges, and gives any maximum of the density on a bond between two like atoms of a non-metal or metalloid to those atoms.", "The values leave out spin–orbit coupling."], "caution": "Some of these results are doubtful; see the notes after them.", "structure": {"cell": {"a": 7.555, "c": 21.745}, "sites": [["Sr", "18f", 0.0055, 0.3286, 0.0821], ["Pd", "3a", 0, 0, 0], ["Au", "3b", 0, 0, 0.5]], "relaxed_in": "r²SCAN", "starting_structure": "a calculated one from the Alexandria database"}, "values": {"mean_charges_e": null}, "ground_state": {"method": "r²SCAN", "program": "our DFT code", "energy_above_hull_meV_per_atom": 4, "magnetic_order": "ferromagnetic", "kind_of_order_is_decided_in_this_method": false}, "notes_on_the_results": {"notes": ["A run for this analysis departs from the ground state's: a moment differs by 0.29 μB. So one of the two isn't converged, or they are in different states. For that reason its figures, which follow, don't count as the crystal's values.", "Bader charges, in e, as each element's mean: Sr +0.89, Pd −2.68 and Au −2.68.", "The atoms' regions have mean volumes, in Å³, of: Sr 37.3, Pd 64.5 and Au 70.1.", "The remaining notes are on the crystal's structure and ground state.", "The magnetic order is undecided, since no order with opposed spins was tried. DFT often gives a metal weak moments that the real one lacks, so this one's may not be real."]}, "run_times": {"this_property": ["Our DFT code, r²SCAN single point with Bader charges (8 atoms, 320 k-points, spin-polarised): 86 s on 16 vCPUs (AMD EPYC)."]}}